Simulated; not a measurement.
{"formula": "SrGaAlTe4", "space_group": "P4/nbm", "property": "effective masses", "method": {"name": "r²SCAN+rVV10 without spin–orbit coupling or phonons, as the bare bands' conductivity masses, averaged over each edge's carriers at 300 K", "program": "The DFT code and BoltzTraP2 26.3.1", "known_error": "In our tests against HSE06 with spin–orbit coupling, r²SCAN's mean masses were 8% off for the electrons of 12 semiconductors and 13% off for the holes of nine, which were mostly too light."}, "notes": ["A carrier's mass is the harmonic mean over directions.", "The distance to the next band is the least at one k-point, among the states within 0.1 eV of the edge.", "Spin–orbit coupling on its heavy atoms can change the masses markedly.", "Coordinates of k are in the reciprocal axes of the conventional cell.", "The remaining notes are on the crystal's structure and ground state.", "Without spin–orbit coupling, a narrow gap in r²SCAN+rVV10 of a compound of Sb, Te, Hg or Tl can be too wide as well as too narrow.", "With spin–orbit coupling a gap in r²SCAN+rVV10 is usually too narrow, so it needn't be nearer the real one than the gap without."], "caution": "Some of these results are doubtful; see the notes after them.", "structure": {"origin_choice": 2, "cell": {"a": 8.263, "c": 6.711}, "sites": [["Sr", "2a", 0.25, 0.25, 0], ["Ga", "2c", 0.75, 0.25, 0], ["Al", "2d", 0.75, 0.25, 0.5], ["Te", "8m", 0.076, 0.924, 0.2503]], "relaxed_in": "r²SCAN+rVV10", "starting_structure": "a calculated one, made by putting other elements into a structure from the Materials Project or the Crystallography Open Database and relaxing it with the learned potential PET-OMat"}, "values": {"electron_mass_mₑ": 0.27, "electron_masses_by_direction_mₑ": {"in the ab plane": 0.28, "along c": 0.24}, "electron_density_of_states_mass_mₑ": 0.26, "effective_density_of_conduction_states_at_300_K_per_cm3": 3.4e+18, "conduction_bottom_at": "Γ", "distance_to_the_next_conduction_band_eV": 1.8, "hole_mass_mₑ": 0.62, "hole_masses_by_direction_mₑ": {"in the ab plane": 0.57, "along c": 0.73}, "hole_density_of_states_mass_mₑ": 1.9, "effective_density_of_valence_states_at_300_K_per_cm3": 6.5e+19, "valence_top_at": "near k = (0.25, 0.25, 0)", "distance_to_the_next_valence_band_eV": 0.0}, "ground_state": {"method": "r²SCAN+rVV10", "program": "dft", "energy_above_hull_meV_per_atom": 1, "magnetic_order": "none"}, "notes_on_the_results": {"notes": ["HSE06 puts the valence top at Γ, so the holes' masses may differ from these.", "With spin–orbit coupling the valence top is at Γ, so the holes' masses may differ from these."]}, "run_times": {"this_property": ["r²SCAN+rVV10 single point with band energies, 2 runs (14 atoms, 24 k-points): 10 s (bands at 1 k-point) and 16 s (bands at 20 k-points) on 4 vCPUs (AMD EPYC).", "r²SCAN+rVV10 single point with band energies, 5 runs (14 atoms, 24 k-points): from 21 s (bands at 256 k-points) to 32 s (bands at 320 k-points) on 16 vCPUs (AMD EPYC), summing to 2.2 min.", "BoltzTraP2, band interpolation and Boltzmann transport (14 atoms, 5 bands, 586 irreducible k-points): 8 s on 4 vCPUs (AMD EPYC).", "Together these used 37 vCPU-minutes."]}}